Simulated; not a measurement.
{"formula": "Ba4LaPd3O12", "space_group": "C2/m", "property": "electric field gradients and quadrupole couplings", "method": {"name": "r²SCAN", "program": "dft", "known_error": "In our tests on 74 crystals, none a known magnet or with a U, 83 quadrupole couplings lay typically 10% from the measured ones, but small ones can be far off, and in four salts with nearly degenerate d orbitals Fe's Mössbauer splittings were mostly 1.6 to 3 times too large."}, "notes": ["The gradients are for atoms at rest. Vzz is the tensor's principal value of largest size. A coupling is the size of eQVzz/h, for the isotope's tabulated quadrupole moment Q (Stone, IAEA, INDC(NDS)-0833, 2021). A site's number counts its element's sites in the structure's order.", "The gradients are those of the magnetic state, whose order, uneven filling of the orbitals or slight distortion can give a site a gradient or an asymmetry that the structure's symmetry forbids. Where it makes a site's atoms differ, the largest is given. An NQR line leaves out the hyperfine field of that order, which would split it.", "The remaining notes are on the crystal's structure and ground state.", "Without a U, r²SCAN can turn an insulating oxide or halide with moments into a metal.", "r²SCAN can give a metal moments that are too large, or that the real one lacks, and can choose the wrong order."], "caution": "Some of these results are doubtful; see the notes after them.", "values": {"sites": {"Ba1": {"Vzz_1e21_V_per_m2": 7.75, "asymmetry": 0.47, "isotope": "137Ba", "quadrupole_coupling_size_MHz": 44.2, "highest_NQR_line_MHz": 22.9}, "Ba2": {"Vzz_1e21_V_per_m2": 4.7, "asymmetry": 0.03, "isotope": "137Ba", "quadrupole_coupling_size_MHz": 26.8, "highest_NQR_line_MHz": 13.4}, "La": {"Vzz_1e21_V_per_m2": -5.73, "asymmetry": 0.18, "Vzz_axis": "at 44° to its shortest bond (to O)", "isotope": "139La", "quadrupole_coupling_size_MHz": 28.5, "highest_NQR_line_MHz": 6.09}, "Pd1": {"Vzz_1e21_V_per_m2": null}, "Pd2": {"Vzz_1e21_V_per_m2": null}, "O1": {"Vzz_1e21_V_per_m2": 11.8, "asymmetry": 0.39, "isotope": "17O", "quadrupole_coupling_size_MHz": 7.28, "highest_NQR_line_MHz": 2.13}, "O2": {"Vzz_1e21_V_per_m2": -10.5, "asymmetry": 0.32, "isotope": "17O", "quadrupole_coupling_size_MHz": 6.48, "highest_NQR_line_MHz": 1.91}, "O3": {"Vzz_1e21_V_per_m2": 11.8, "asymmetry": 0.19, "isotope": "17O", "quadrupole_coupling_size_MHz": 7.31, "highest_NQR_line_MHz": 2.18}, "O4": {"Vzz_1e21_V_per_m2": -11.0, "asymmetry": 0.31, "isotope": "17O", "quadrupole_coupling_size_MHz": 6.82, "highest_NQR_line_MHz": 2.01}}}, "structure": {"cell": {"a": 10.256, "b": 5.893, "c": 11.047, "beta": 112.76}, "sites": [["Ba", "4i", 0.1311, 0, 0.3839], ["Ba", "4i", 0.2689, 0, 0.8486], ["La", "2a", 0, 0, 0], ["Pd", "2d", 0, 0.5, 0.5], ["Pd", "4i", 0.4352, 0, 0.2417], ["O", "4i", 0.2467, 0, 0.1013], ["O", "4i", 0.3756, 0, 0.6016], ["O", "8j", 0.0026, 0.2624, 0.8456], ["O", "8j", 0.1121, 0.2756, 0.6389]], "relaxed_in": "r²SCAN", "starting_structure": "a guess, made by putting other elements into another crystal's structure, and relaxing or resizing it with learned potentials"}, "ground_state": {"method": "r²SCAN", "program": "dft", "energy_above_hull_meV_per_atom": 21, "magnetic_order": "ferromagnetic", "kind_of_order_is_decided_in_this_method": false}, "notes_on_the_results": {"notes": ["In 10²¹ V/m², Vzz comes out as −1.79 (asymmetry 0.45) at Pd1 and −3.84 (asymmetry 0.28) at Pd2. That isn't given as a value, since it's what is left of large parts that cancel, on which our codes have disagreed.", "At Ba1, Ba2, O1, O2, O3 and O4, a coarser mesh of k-points may change the gradient by up to a quarter, or by 0.04 × 10²¹ V/m² where it is small.", "The remaining notes are on the crystal's structure and ground state.", "The magnetic order is undecided, since a rougher run with opposed spins, which are slight within the atomic spheres, ended near or below parallel spins and wasn't followed up.", "The ground state's Fermi level lies about 0.1 eV below a gap of about 2.0 eV, with 1 hole between them for every 20 atoms. A functional without exact exchange, or a high symmetry, can spread out a carrier that the real crystal traps."]}, "run_times": {"this_property": ["r²SCAN single point with electric field gradients, 2 runs (20 atoms, spin-polarised): 66 s (288 k-points) and 1.9 min (605 k-points) on 16 vCPUs (AMD EPYC)."]}}